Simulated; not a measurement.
{"formula": "ScPd8In2", "space_group": "C2/m", "property": "orbital make-up of the electronic states", "method": {"name": "r²SCAN, with Löwdin's projections of the states", "program": "our DFT code", "known_error": "In our tests on 61 crystals, our DFT code and VASP agreed within 0.05 eV on a centre and 1 point on a share nine times in ten, but another choice of orbitals often changes a share by 10 to 60% of itself, and typically moves a centre by 0.1 eV, or by 0.3 for an early metal's d and 0.7 for a metal's p."}, "notes": ["Our DFT code projects the states on free atoms' orbitals, made orthogonal by Löwdin's method, and our own script averages over energy, so counts and shares are approximate.", "A shell's centre is the mean energy of the middle 80% of its filled states, over all its element's atoms, and its marks are the means around their 10% and 90% points. Its count includes its share of the bonds, so a formally empty shell has one too.", "Energies are from the Fermi level, and states are counted down to −12 eV, or −17 for Sc 3d, In 5s and In 5p. A shell may have gaps between its marks, so its centre is a mean and needn't be a level. Weight in a distant band can pull a mark far out, and the centre too.", "Densities of states are of both spins, and are converged to about 5%, except beside narrow peaks and in dips. Those at the Fermi level are averaged over about 0.1 eV, so beside a steep edge they take in its tail.", "The rest of the states lies in shells that aren't named, such as most elements' outer s, or in no orbital, as between the atoms. Most metals' empty p shells aren't projected on, so their neighbours' counts and shares take in part of that weight.", "The d shell of Sc is wide enough to take in part of the neighbours' states, so its weight in the filled states and at the Fermi level can be too high.", "These states are calculated without spin–orbit coupling, which would split In 5p."], "structure": {"cell": {"a": 14.195, "b": 4.112, "c": 6.376, "beta": 107.66}, "sites": [["Sc", "2a", 0, 0, 0], ["Pd", "4i", 0.0935, 0, 0.4541], ["Pd", "4i", 0.1769, 0, 0.9129], ["Pd", "4i", 0.3612, 0, 0.8148], ["Pd", "4i", 0.4606, 0, 0.2746], ["In", "4i", 0.2796, 0, 0.344]], "relaxed_in": "r²SCAN", "starting_structure": "a calculated one from the Alexandria database"}, "values": {"filled_shells": {"Sc 3d": {"electrons_per_atom": 1.6, "centre_eV": -2.85, "lower_mark_eV": -4.6, "upper_mark_eV": -0.7}, "Pd 4d": {"electrons_per_atom": 9.4, "centre_eV": -2.8, "lower_mark_eV": -4.5, "upper_mark_eV": -1.1}, "In 5s": {"electrons_per_atom": 1.1, "centre_eV": -6.4, "lower_mark_eV": -8.5, "upper_mark_eV": -1.8}, "In 5p": {"electrons_per_atom": 2.0, "centre_eV": -3.7, "lower_mark_eV": -6.4, "upper_mark_eV": -0.7}}, "states_at_the_fermi_level_per_eV_per_atom": 0.43, "mean_states_per_eV_per_atom_in_ranges_from_the_fermi_level": {"−1.5 to 0 eV": 0.93, "−0.3 to 0 eV": 0.41, "0 to 0.3 eV": 0.43, "0 to 1.5 eV": 0.38}, "shares_at_the_fermi_level_percent": {"Pd 4d": 47, "In 5p": 17, "Sc 3d": 10, "In 5s": 4, "the rest": 22}, "states_at_the_fermi_level_per_eV_per_atom_of_its_element": {"Sc 3d": 0.46, "Pd 4d": 0.28, "In 5s": 0.097, "In 5p": 0.39}}, "ground_state": {"method": "r²SCAN", "program": "our DFT code", "energy_above_hull_meV_per_atom": 61, "magnetic_order": "none"}, "notes_on_the_results": {"notes": ["Within 1.5 eV of the Fermi level the density of states, per eV and atom and averaged over about 0.1 eV, is highest (1.73) at the lower end of that range. Within 1.5 eV of the Fermi level it is lowest (0.28) at the upper end of that range."]}, "run_times": {"this_property": ["Our DFT code, r²SCAN single point with density of states (11 atoms, 486 k-points, 3,179-point k-mesh for the density of states): 75 s on 16 vCPUs (AMD EPYC)."]}}